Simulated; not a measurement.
{"step": "SiH2N(CH3)2* → N(CH3)2* + SiH2*", "face": "Mo₅Si₃(110)", "about": "Part of a network of reactions for the thermal atomic layer deposition of Mo5Si3 on itself. The slab was cut from the crystal at rev-vdW-DF2's lattice (a = 9.661, c = 4.905 Å), and is 6.8 Å thick, with its lowest 39% of atoms held and Si outermost. In rev-vdW-DF2 it had the lowest surface energy of 18 endings of 3 low-index faces that aren't polar, each in its smallest cell, at chemical potentials midway between those of the film's equilibria with its two neighbouring solids. In rev-vdW-DF2's tests of this slab with Cl, CO and an adatom, a finer k-mesh than the energies' moved an energy of adsorption by up to 0.01 eV (0.7%), a wider cell (where the site was the same) by 0.010 eV (0.5%), and more held layers by 0.11 eV (5.8%), where the percentages are of those energies' mean size.", "method": "Plane-wave PAW DFT in our DFT code. rev-vdW-DF2 made the structures and vibrations, from starts that learned potentials proposed, and r²SCAN+rVV10, optB88-vdW and RPBE are single points on those structures. optB88-vdW is close kin to rev-vdW-DF2, so their agreement shows little, and RPBE has no dispersion, so it binds large fragments too weakly. A star marks what is adsorbed. Each fragment is alone in its cell on a clean face, where a film that grows is crowded and rough. Energies are electronic, with no zero-point energy unless they say so. The slab is Mo30Si24, with its lowest 21 atoms held, in a cell of 1.01 nm² by 25 Å, with a dipole correction. Its k-mesh is 2×2 shifted for structures and 3×3 for energies, which are extrapolated from a Gaussian smearing of 0.2 eV. Each energy had a search for lower electronic states. rev-vdW-DF2's also tested for a magnet, and the other methods have spin only where it found one. Wavenumbers are with the slab held still, so by the reduced mass the stretch of a bond to one of its atoms is too low, by up to about half where that atom is much the lighter. Reactants and products are each at their lowest found, and apart, from runs that aren't among those timed here. Atoms count as bonded within 1.22 times the sum of their covalent radii plus 0.1 Å, and hollows of different stacking aren't told apart.", "search": "The learned potential PET-MAD began 18 scans and 40 guesses with the bonds half made, and refined the lowest, which it also tried at 24 other places. Another learned potential climbed from 32 copies of the lowest tops. DFT tried 3 of the lowest paths, and a lower one may exist. Moves between sites and conformers are taken to be faster than the step. One calculator jumped between all these structures, which is the likely cause of any warning on its trajectory's energy.", "known_errors": ["Against 15 barriers of small molecules on Ru, Rh, Ir and NiAl, derived from measurements (three are those of functionals that match molecular beams, one of them RPBE), the mean absolute error was 0.41 eV (46% of the mean size) in rev-vdW-DF2, 0.50 (55%) in r²SCAN+rVV10, 0.35 (39%) in optB88-vdW and 0.16 (18%) in RPBE. On average rev-vdW-DF2 put the 7 from the gas 0.56 eV (77%) too low, the 5 splittings on the surface 0.29 eV (31%) too low and the 3 recombinations 0.28 eV (22%) too high. In rev-vdW-DF2, 29 differences between them of over 0.2 eV (0.87 on average) were 58% off, and 86% had the right sign. So rev-vdW-DF2 missed our pass mark (0.2 eV and 25%, with differences under 50% off and 85% right in sign). RPBE met it. Trends between faces are barely tested. No measured case had a halogen, a precursor or a large ligand, or was on Mo or a silicide.", "A random 162 steps were searched again on PET-MAD alone, about three times as hard and from another seed. In rev-vdW-DF2 its top was over 0.1 eV lower (about 14% of a typical barrier) in 24, and that much higher in 11. Only 10 of the lower ones were converged saddles that lead to the products, and those were at most 0.5 eV lower.", "As a test of the program alone, VASP made r²SCAN+rVV10 single points on the same structures for 1099 steps of smaller fragments without spin. Its barriers differed from our DFT code's by a mean 0.004 eV (0.6% of their mean size), and by at most 0.03."], "outcome": "The top is a saddle that was converged on DFT's forces, with a negative curvature along its mode. DFT relaxations from its two sides gave the structures before and after it. Those could stop at 0.05 eV/Å, so either may be a shelf and no true minimum.", "top_above_the_reactants_eV": {"rev-vdW-DF2": 0.88, "r²SCAN+rVV10": 0.99, "optB88-vdW": 0.89, "RPBE": 1.03, "range": "0.15 eV, 16% of their mean size (0.11 eV without RPBE)"}, "reaction_energy_eV": {"rev-vdW-DF2": -0.18, "r²SCAN+rVV10": -0.14, "optB88-vdW": -0.2, "RPBE": 0.16, "range": "0.36 eV, 212% of their mean size (0.06 eV without RPBE)", "signs": "differ, but only by RPBE's"}, "rates": {"about": "By transition-state theory, at kT/h over the highest in free energy of the top and the two sides, with no tunnelling, diffusion or count of equivalent paths. Where two fragments meet, a constant is per site, and is to be multiplied by both coverages. The adsorbate's atoms vibrate harmonically on a rigid slab, with imaginary modes and those under 50 cm⁻¹ raised to that, which understates the entropy of what is loosely bound.", "°C": [200, 300, 400], "forward": {"rev-vdW-DF2_zero_point_change_to_the_top_eV": -0.04, "rev-vdW-DF2_prefactor_over_the_top_at_300_°C_per_s": "2.2e+12", "log10_rate_constant_per_s": {"rev-vdW-DF2": [3.4, 5.0, 6.1], "r²SCAN+rVV10": [2.2, 4.0, 5.3], "optB88-vdW": [3.3, 4.9, 6.1], "RPBE": [1.8, 3.7, 5.0], "range": [1.6, 1.3, 1.1], "range_without_RPBE": [1.2, 1.0, 0.8]}}, "backward": {"rev-vdW-DF2_zero_point_change_to_the_top_eV": -0.01, "rev-vdW-DF2_prefactor_over_the_top_at_300_°C_per_s": "1.1e+13", "log10_rate_constant_per_s": {"rev-vdW-DF2": [1.8, 3.8, 5.2], "r²SCAN+rVV10": [1.1, 3.2, 4.7], "optB88-vdW": [1.6, 3.6, 5.0], "RPBE": [3.8, 5.5, 6.6], "range": [2.7, 2.3, 1.9], "range_without_RPBE": [0.7, 0.6, 0.5]}}}, "in_rev-vdW-DF2": {"apart": {"SiH2N(CH3)2*": "Si to 2 Mo; H to 1 Mo", "N(CH3)2*": "N to 2 Mo", "SiH2*": "Si to 2 Mo"}, "along_the_path": {"before": {"eV_against_the_top_on_the_structures_mesh": -0.53, "parting_N5–Si10_Å": 1.95, "bonded": "N to 1 Si; Si to 1 Mo and 1 Si"}, "top": {"eV_against_the_top_on_the_structures_mesh": 0.0, "parting_N5–Si10_Å": 2.69, "bonded": "N to 1 Si; Si to 2 Mo"}, "after": {"eV_against_the_top_on_the_structures_mesh": -0.5, "parting_N5–Si10_Å": 4.03, "bonded": "N to 1 Si; Si to 2 Mo"}}, "at_the_top": {"bonds_to_the_slab_Å": {"N5–Si(s)": [1.84], "Si10–Mo(s)": [2.46, 2.86]}, "own_bonds_Å": {"C1–N5": 1.47, "N5–C6": 1.47, "Si10–H11": 1.51, "Si10–H12": 1.5}, "bader_charge_e": -0.65, "bader_charges_e": {"C1": 0.31, "N5": -1.34, "C6": 0.31, "Si10": 1.32}, "work_function_eV": {"clean": 4.92, "with_it": 4.27}, "d_band_centre_of_the_bonded_atoms_when_clean_eV": -0.32, "largest_move_of_a_slab_atom_Å": 0.2, "wavenumbers_cm-1": "180i 65 67 99 161 204 257 269 292 308 328 461 489 515 627 896 928 1025 1061 1109 1120 1199 1380 1404 1410 1427 1429 1444 2070 2088 2865 2875 2925 2952 2976 3003", "structure_Å": "C1 0.00 0.00 2.80; H2 -0.41 -0.29 3.78; H3 -0.69 0.74 2.35; H4 0.98 0.50 2.96; N5 0.11 -1.19 1.95; C6 0.85 -2.24 2.65; H7 1.92 -1.98 2.80; H8 0.80 -3.19 2.09; H9 0.39 -2.40 3.64; Si10 -2.23 -2.32 1.28; H11 -3.02 -1.58 2.34; H12 -1.59 -3.48 2.00; Si(s) 0.46 -0.89 0.17; Mo(s) -1.82 -1.47 -0.99; Mo(s) -3.66 -3.47 -0.91"}}, "run_times": ["a search for a fragment's poses with the learned potential PET-MAD (66 atoms): 507 s on 16 vCPUs (AMD EPYC).", "a search for a step's saddles with the learned potential PET-MAD (66 atoms): 779 s on 16 vCPUs (AMD EPYC).", "rev-vdW-DF2 search for a saddle and its ends in our DFT code, with the learned potential PET-MAD choosing the steps, 2 runs (66 atoms): 524 to 1,088 s each on 16 vCPUs (Intel Xeon).", "rev-vdW-DF2 relaxation of a slab in our DFT code (54 atoms): 20 s on 16 vCPUs (AMD EPYC).", "rev-vdW-DF2 single point on a slab in our DFT code, with a search for lower electronic states, 3 runs (54 to 66 atoms): 17 to 188 s each on 16 vCPUs (AMD EPYC, Intel Xeon).", "r²SCAN+rVV10 single point on a slab in our DFT code, with a search for lower electronic states, 2 runs (54 to 66 atoms): 51 to 313 s each on 16 vCPUs (AMD EPYC, Intel Xeon).", "optB88-vdW single point on a slab in our DFT code, with a search for lower electronic states, 2 runs (54 to 66 atoms): 41 to 44 s each on 16 vCPUs (Intel Xeon).", "RPBE single point on a slab in our DFT code, with a search for lower electronic states, 2 runs (54 to 66 atoms): 24 to 41 s each on 16 vCPUs (AMD EPYC, Intel Xeon).", "searches for saddles and their ends with a learned potential, and not DFT (66 atoms): 33 s on one shared H100.", "rev-vdW-DF2 force constants of an adsorbate by finite differences in our DFT code, 2 runs (66 atoms): 393 to 547 s each on 16 vCPUs (AMD EPYC)."]}